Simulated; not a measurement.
{"formula": "ZnNiGeO4", "space_group": "Cmcm", "property": "electric field gradients and quadrupole couplings", "method": {"name": "r²SCAN+U (U = 2.4 eV on Ni)", "program": "our DFT code", "known_error": "In our tests on 74 crystals, none a known magnet or with a U, 83 quadrupole couplings lay typically 10% from the measured ones, but small ones can be far off, and in four salts with nearly degenerate d orbitals Fe's Mössbauer splittings were mostly 1.6 to 3 times too large."}, "notes": ["The gradients are for atoms at rest. Vzz is the tensor's principal value of largest size. A coupling is the size of eQVzz/h, for the isotope's tabulated quadrupole moment Q (Stone, IAEA, INDC(NDS)-0833, 2021). A site's number counts its element's sites in the structure's order.", "The gradient at Ni is less sure than the known error says. In our repeats of gradients over 0.3 × 10²¹ V/m² that passed our other checks, our DFT code's and VASP's sizes differed by over a quarter at 17 of 48 sites of Ni and 12 of 44 of Ir, against 4% of all others.", "The gradients are those of the magnetic state, whose order, uneven filling of the orbitals or slight distortion can give a site a gradient or an asymmetry that the structure's symmetry forbids. Where it makes a site's atoms differ, the largest is given. An NQR line leaves out the hyperfine field of that order, which would split it.", "The remaining notes are on the crystal's structure and ground state.", "In our tests on oxides of divalent Mn or Ni, the gap in r²SCAN with a U was mostly too narrow, by up to 1.8 eV.", "r²SCAN+U can choose the wrong magnetic order, or give one to a crystal that really has none."], "caution": "Some of these results are doubtful; see the notes after them.", "values": {"sites": {"Zn": {"Vzz_1e21_V_per_m2": 7.19, "asymmetry": 0.89, "Vzz_axis": "along a", "isotope": "67Zn", "quadrupole_coupling_size_MHz": 21.2, "highest_NQR_line_MHz": 5.71}, "Ni": {"Vzz_1e21_V_per_m2": -2.67, "asymmetry": 0.2, "isotope": "61Ni", "quadrupole_coupling_size_MHz": 10.5, "highest_NQR_line_MHz": 5.27}, "Ge": {"Vzz_1e21_V_per_m2": 4.59, "asymmetry": 0.04, "isotope": "73Ge", "quadrupole_coupling_size_MHz": 21.8, "highest_NQR_line_MHz": 3.62}, "O1": {"Vzz_1e21_V_per_m2": -10.4, "asymmetry": 0.8, "isotope": "17O", "quadrupole_coupling_size_MHz": 6.46, "highest_NQR_line_MHz": 1.77}, "O2": {"Vzz_1e21_V_per_m2": 7.31, "asymmetry": 0.28, "isotope": "17O", "quadrupole_coupling_size_MHz": 4.53, "highest_NQR_line_MHz": 1.34}}}, "structure": {"cell": {"a": 5.601, "b": 8.773, "c": 6.152}, "sites": [["Zn", "4c", 0, 0.3368, 0.25], ["Ni", "4a", 0, 0, 0], ["Ge", "4c", 0, 0.6519, 0.25], ["O", "8f", 0, 0.2321, 0.5209], ["O", "8g", 0.2392, 0.5157, 0.25]], "relaxed_in": "r²SCAN+U (U = 2.4 eV on Ni)", "starting_structure": "a calculated one from the Alexandria database"}, "ground_state": {"method": "r²SCAN+U", "program": "our DFT code", "energy_above_hull_meV_per_atom": 89, "magnetic_order": "antiferromagnetic"}, "notes_on_the_results": {"notes": ["Where the asymmetry is near 1, Vzz's sign and axis say little.", "The remaining notes are on the crystal's structure and ground state.", "The crystal lies 89 meV per atom above another structure of this formula, one from OQMD in space group P4_122."]}, "run_times": {"this_property": ["Our DFT code, r²SCAN+U single point with electric field gradients (28 atoms, 144 k-points, spin-polarised): 29 s on 16 vCPUs (AMD EPYC)."]}}